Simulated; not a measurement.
{"formula": "CuAuGa4", "space_group": "P4/mmm", "property": "shifts of the vibrations at Γ with pressure", "method": {"name": "harmonic modes at Γ, from force constants by perturbation theory in r²SCAN, in cells with 2% less and more volume, with the shape and atoms relaxed", "program": "The DFT code, with our own scripts for the modes and their slopes", "known_error": "In our only test on a metal, Sb, the slope was nearly twice the measured one, while in 14 insulators without moments, half of 62 measured slopes, all under 10 cm⁻¹ per GPa, were met within 0.4."}, "notes": ["A Grüneisen parameter is −d ln ν/d ln V, and a slope is that times the frequency over the bulk modulus, both at zero pressure and 0 K.", "In our tests, two codes' Grüneisen parameters differed by up to 0.15 for lines above 170 cm⁻¹, and mostly by up to 0.4 for those from 90 to 150, and none under 90 was compared. For a line near 90 cm⁻¹ that pressure softens fast, they were −5.9 and −4.4.", "In our tests on 20 non-magnetic metals in r²SCAN, 1.5 times the k-points along each axis changed the highest line's Grüneisen parameter by 3% or less in 18, and by 10 and 14% in the other two.", "The k-points can move a metal's low modes far: in our tests a denser mesh raised one by half in one metal, and made a large imaginary one real in another.", "The values leave out spin–orbit coupling."], "caution": "Some of these results are doubtful; see the notes after them.", "values": {"highest_mode_slope_cm-1_per_GPa": 5.3, "highest_mode_gruneisen_parameter": 2.2, "least_gruneisen_parameter_of_modes_from_50_cm-1": 1.3, "modes": [{"frequency_cm-1": 70, "symmetry": "Eu", "allowed_in": "infrared", "gruneisen_parameter": 1.3, "slope_cm-1_per_GPa": 1.0, "kinetic_energy_and_motion": "Ga 40%, Au 39%, Cu 21%"}, {"frequency_cm-1": 109, "symmetry": "Eg", "allowed_in": "Raman", "gruneisen_parameter": 2.4, "slope_cm-1_per_GPa": 3.0, "kinetic_energy_and_motion": "Ga 100%"}, {"frequency_cm-1": 119, "symmetry": "B2u", "allowed_in": "neither Raman nor infrared", "gruneisen_parameter": 2.3, "slope_cm-1_per_GPa": 3.1, "kinetic_energy_and_motion": "Ga 100%"}, {"frequency_cm-1": 136, "symmetry": "A2u", "allowed_in": "infrared", "gruneisen_parameter": 2.5, "slope_cm-1_per_GPa": 3.7, "kinetic_energy_and_motion": "Au 61%, Ga 21%, Cu 18%"}, {"frequency_cm-1": 150, "symmetry": "Eg", "allowed_in": "Raman", "gruneisen_parameter": 2.2, "slope_cm-1_per_GPa": 3.6, "kinetic_energy_and_motion": "Ga 100%"}, {"frequency_cm-1": 153, "symmetry": "B1g", "allowed_in": "Raman", "gruneisen_parameter": 2.0, "slope_cm-1_per_GPa": 3.4, "kinetic_energy_and_motion": "Ga 100%"}, {"frequency_cm-1": 162, "symmetry": "Eu", "allowed_in": "infrared", "gruneisen_parameter": 2.2, "slope_cm-1_per_GPa": 4.0, "kinetic_energy_and_motion": "Ga 67%, Au 23%"}, {"frequency_cm-1": 182, "symmetry": "A1g", "allowed_in": "Raman", "gruneisen_parameter": 1.86, "slope_cm-1_per_GPa": 3.8, "kinetic_energy_and_motion": "Ga 100%"}, {"frequency_cm-1": 187, "symmetry": "A2u", "allowed_in": "infrared", "gruneisen_parameter": 2.28, "slope_cm-1_per_GPa": 4.7, "kinetic_energy_and_motion": "Cu 70%, Ga 28%"}, {"frequency_cm-1": 218, "symmetry": "Eu", "allowed_in": "infrared", "gruneisen_parameter": 2.2, "slope_cm-1_per_GPa": 5.3, "kinetic_energy_and_motion": "Cu 57%, Ga 42%"}], "bulk_modulus_GPa": 90, "percent_change_of_axes_for_1_percent_of_volume": {"a": 0.33, "c": 0.34}}, "structure": {"cell": {"a": 4.139, "c": 6.059}, "sites": [["Cu", "1a", 0, 0, 0], ["Au", "1d", 0.5, 0.5, 0.5], ["Ga", "4i", 0, 0.5, 0.2288]], "relaxed_in": "r²SCAN", "starting_structure": "a calculated one from the Alexandria database"}, "ground_state": {"method": "r²SCAN", "program": "dft", "energy_above_hull_meV_per_atom": 2, "magnetic_order": "none"}, "notes_on_the_results": {"notes": ["If it's really a metal, free electrons largely hide the infrared lines.", "A separate calculation of its harmonic spectrum, by frozen waves, found no imaginary mode at its own wavevectors."]}, "run_times": {"this_property": ["r²SCAN relaxation in a fixed cell, 7 runs (6 atoms, 810 k-points): from 3 s (1 step) to 13 s (3 steps) on 16 vCPUs, summing to 58 s.", "r²SCAN DFPT Γ-point phonons with their ground state, 3 runs (6 atoms, 810 k-points): 4.3 to 16 min each on 16 vCPUs (Intel Xeon), summing to 27 min.", "Together these used 7.4 vCPU-hours."]}}